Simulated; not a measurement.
{"formula": "Zn2Fe3RhO8", "space_group": "R-3m", "property": "surface energy and band edges", "of": {"face": "(0 1 -1 2)", "terminations": ["half a plane of Zn, with Fe2O4 at 1.04 Å beneath it as cut", "half a plane of Zn, with 2 O at 0.99 Å beneath it as cut"]}, "method": {"name": "r²SCAN+U (U = 2.5 eV on Fe) on a slab, with HSE06 for the band edges that are marked so", "program": "dft", "known_error": "Magnets with a gap are untested, and on ten faces of other crystals ionisation energies were on average 0.8 eV too low in r²SCAN and 0.4 eV off in HSE06, and up to 1.7 and 1.1 too low. No slab in those tests had a U."}, "notes": ["The slab was started in the crystal's magnetic order, and no other was tried at the face.", "The band edges are the crystal's own, and leave out the face's states in the gap, which either side may hold.", "The moments are sizes, for each element's outermost atoms, however deep those lie. Each is within a sphere whose radius is about 0.4 of its atom's shortest bond, so a change in that bond at the face changes the value by that alone.", "The cut leaves half of one plane on each side, and a face that ends in a whole plane can have very different values.", "The slab's two sides differ, so its energy and stress are their means, and any pair of numbers is in the order of the terminations.", "With a U, the d or f electrons at a face may have several states, and no other was sought.", "The slab is bare and stoichiometric. A learned potential (PET-OMat) chose its cut and starting positions, from which r²SCAN+U relaxed it, with its middle held. A reconstruction may have been missed.", "The remaining notes are on the crystal's structure and ground state.", "In our tests on oxides, the gap in r²SCAN with a U missed measured ones by 0.5 eV on average, and was about as often too wide as too narrow.", "r²SCAN+U can choose the wrong magnetic order, or give one to a crystal that really has none."], "caution": "Some of these results are doubtful; see the notes after them.", "values": {"mean_surface_energy_J_per_m2": 1.44, "ionisation_energy_eV": [5.31, 5.3], "electron_affinity_eV": [3.91, 3.9], "ionisation_energy_hse06_eV": [6.14, 6.13], "electron_affinity_hse06_eV": [3.63, 3.62], "filled_surface_states_above_valence_top_eV": 0.46, "empty_surface_states_below_conduction_bottom_eV": 0.14, "mean_tensile_surface_stress_averaged_over_directions_N_per_m": -0.6, "outer_atoms_move_out_from_slab_middle_A": [{"Zn": -0.73}, {"Zn": -0.76}], "moment_within_spheres_of_topmost_atoms_μB": [{"Fe": 3.85}, {"Fe": 3.81}], "their_moment_within_spheres_in_the_crystal_μB": [{"Fe": 4.01}, {"Fe": 4.01}]}, "structure": {"cell": {"a": 5.986, "c": 14.63}, "sites": [["Zn", "6c", 0, 0, 0.373], ["Fe", "9d", 0.5, 0, 0.5], ["Rh", "3a", 0, 0, 0], ["O", "6c", 0, 0, 0.2395], ["O", "18h", 0.155, 0.845, 0.0874]], "relaxed_in": "r²SCAN+U (U = 2.5 eV on Fe)", "starting_structure": "a guess, made by putting other elements into another crystal's structure, and relaxing or resizing it with learned potentials", "slab": {"atoms": 140, "thickness_A": 21.1, "surface_cell": {"a": 5.99, "b": 11.95, "gamma": 90.0}}}, "ground_state": {"method": "r²SCAN+U", "program": "dft", "energy_above_hull_meV_per_atom": 0, "magnetic_order": "antiferromagnetic"}, "notes_on_the_results": {"notes": ["Those differ slightly, which adds to the error of any difference between the runs, and can by itself fail a check.", "The cut breaks 8.4 Fe–O (2.03 Å), 5.6 Zn–O (1.95 to 1.98 Å) and 2.8 Rh–O (2.05 Å) bonds per nm², for the two new faces together.", "Another cut of this face, which the learned potential puts about as low or lower, wasn't calculated to the end or failed a check."]}, "run_times": {"this_property": ["The learned potential PET-OMat, first guess at the structure, which DFT may not use (28 atoms): 15 s on 4 vCPUs (AMD EPYC).", "The learned potential PET-OMat, screening and relaxations of candidate slabs, 4 runs: from 52 s (at most 96 atoms, 1 face) to 11 min (at most 200 atoms, 8 faces) on 16 vCPUs (AMD EPYC), summing to 18 min.", "r²SCAN+U single point, 17 runs (spin-polarised): from 39 s (28 atoms, 120 k-points) to 39 min (140 atoms, 50 k-points, cell with vacuum) on 16 vCPUs (AMD EPYC), summing to 2.2 h.", "r²SCAN+U single point, 3 runs (28 atoms, spin-polarised): from 48 s to 68 s (both of those: 48 k-points) on 4 vCPUs (AMD EPYC), summing to 2.9 min.", "r²SCAN+U single point, 3 runs (140 atoms, spin-polarised, cell with vacuum): from 17 min (60 k-points) to 31 min (50 k-points) on 32 vCPUs (AMD EPYC), summing to 69 min.", "r²SCAN+U relaxation in a fixed cell, 5 runs (spin-polarised, cell with vacuum): from 51 s (56 atoms, 9 k-points, 5 steps) to 6.5 min (84 atoms, 28 k-points, 3 steps) on 16 vCPUs (AMD EPYC), summing to 19 min.", "r²SCAN+U relaxation in a fixed cell (140 atoms, 28 k-points, spin-polarised, cell with vacuum, 4 steps): 9.4 min on 32 vCPUs (AMD EPYC).", "r²SCAN+U single point with band energies (140 atoms, 15 k-points, bands at 18 k-points, spin-polarised, cell with vacuum): 12 min on 16 vCPUs (AMD EPYC).", "r²SCAN+U single point with band energies (28 atoms, 36 k-points, bands at 1 k-point, spin-polarised): 24 s on 4 vCPUs (AMD EPYC).", "r²SCAN+U single point with band energies (140 atoms, 60 k-points, bands at 18 k-points, spin-polarised, cell with vacuum): 24 min on 32 vCPUs (AMD EPYC).", "HSE06 single point with band energies (28 atoms, 36 k-points, bands at 2 k-points, spin-polarised): 79 s on 16 vCPUs (AMD EPYC).", "HSE06 single point, 3 runs (spin-polarised, cell with vacuum): from 20 min (84 atoms, 6 k-points) to 29 min (56 atoms, 16 k-points) on 16 vCPUs (AMD EPYC), summing to 74 min.", "r²SCAN+U relaxation in a fixed cell, with its SCF unconverged (56 atoms, 49 k-points, spin-polarised, cell with vacuum): 13 min on 16 vCPUs (AMD EPYC).", "r²SCAN+U relaxation in a fixed cell (56 atoms, 49 k-points, spin-polarised, cell with vacuum, 4 steps): 34 min on 32 vCPUs (AMD EPYC).", "r²SCAN+U relaxation in a fixed cell (84 atoms, 49 k-points, spin-polarised, cell with vacuum, 5 steps): 61 min on 16 vCPUs (AMD EPYC).", "r²SCAN+U single point, 3 runs (spin-polarised, cell with vacuum): from 1.9 min (56 atoms, 16 k-points) to 31 min (84 atoms, 100 k-points) on 16 vCPUs (AMD EPYC), summing to 41 min.", "r²SCAN+U single point with band energies (84 atoms, 100 k-points, bands at 12 k-points, spin-polarised, cell with vacuum): 41 min on 16 vCPUs (AMD EPYC).", "Together these used 181 vCPU-hours.", "These runs were for 6 cuts of its faces together."]}}